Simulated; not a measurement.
{"formula": "Ti4C2ON", "space_group": "R-3m", "property": "orbital make-up of the electronic states", "method": {"name": "r²SCAN, with Löwdin's projections of the states", "program": "our DFT code", "known_error": "In our tests on 61 crystals, our DFT code and VASP agreed within 0.05 eV on a centre and 1 point on a share nine times in ten, but another choice of orbitals often changes a share by 10 to 60% of itself, and typically moves a centre by 0.1 eV, or by 0.3 for an early metal's d and 0.7 for a metal's p."}, "notes": ["Our DFT code projects the states on free atoms' orbitals, made orthogonal by Löwdin's method, and our own script averages over energy, so counts and shares are approximate.", "A shell's centre is the mean energy of the middle 80% of its filled states, over all its element's atoms, and its marks are the means around their 10% and 90% points. Its count includes its share of the bonds, so a formally empty shell has one too.", "What a shell has below the lowest energy that is counted, as in the 2s bands of N, O and F, is left out, so its count can be short.", "Energies are from the Fermi level, and states are counted down to −12 eV. A shell may have gaps between its marks, so its centre is a mean and needn't be a level. Weight in a distant band can pull a mark far out, and the centre too.", "Densities of states are of both spins, and are converged to about 5%, except beside narrow peaks and in dips. Those at the Fermi level are averaged over about 0.1 eV, so beside a steep edge they take in its tail.", "The rest of the states lies in shells that aren't named, such as most elements' outer s, or in no orbital, as between the atoms. Most metals' empty p shells aren't projected on, so their neighbours' counts and shares take in part of that weight."], "caution": "The crystal's structure or ground state is in some doubt; see the notes after the results.", "values": {"filled_shells": {"Ti 3d": {"electrons_per_atom": 2.6, "centre_eV": -3.77, "lower_mark_eV": -8.0, "upper_mark_eV": -0.4}, "C 2p": {"electrons_per_atom": 3.4, "centre_eV": -3.96, "lower_mark_eV": -5.8, "upper_mark_eV": -2.6}, "O 2p": {"electrons_per_atom": 5.0, "centre_eV": -6.91, "lower_mark_eV": -7.9, "upper_mark_eV": -5.0}, "N 2p": {"electrons_per_atom": 4.2, "centre_eV": -4.94, "lower_mark_eV": -6.4, "upper_mark_eV": -2.8}}, "states_at_the_fermi_level_per_eV_per_atom": 0.42, "mean_states_per_eV_per_atom_in_ranges_from_the_fermi_level": {"−1.5 to 0 eV": 0.22, "−0.3 to 0 eV": 0.39, "0 to 0.3 eV": 0.42, "0 to 1.5 eV": 0.57}, "shares_at_the_fermi_level_percent": {"Ti 3d": 86, "C 2p": 5, "N 2p": 4, "O 2p": 3, "the rest": 2}, "states_at_the_fermi_level_per_eV_per_atom_of_its_element": {"Ti 3d": 0.71, "C 2p": 0.083, "O 2p": 0.11, "N 2p": 0.14}}, "structure": {"cell": {"a": 3.023, "c": 30.012}, "sites": [["Ti", "6c", 0, 0, 0.1249], ["Ti", "6c", 0, 0, 0.3789], ["C", "6c", 0, 0, 0.2499], ["O", "3a", 0, 0, 0], ["N", "3b", 0, 0, 0.5]], "relaxed_in": "r²SCAN", "starting_structure": "a calculated one, made by putting other elements into a structure from the Materials Project or the Crystallography Open Database and relaxing it with the learned potential PET-OMat"}, "ground_state": {"method": "r²SCAN", "program": "our DFT code", "energy_above_hull_meV_per_atom": 22, "magnetic_order": "none"}, "notes_on_the_results": {"notes": ["Within 1.5 eV of the Fermi level the density of states, per eV and atom and averaged over about 0.1 eV, is highest (0.93) at the upper end of that range. Within 1.5 eV of the Fermi level it is lowest (0.090) at the lower end of that range.", "The remaining notes are on the crystal's structure and ground state.", "Another structure of this formula, one from Alexandria in space group P2/m, lies 14 meV per atom below the crystal."]}, "run_times": {"this_property": ["Our DFT code, r²SCAN single point with density of states (8 atoms, 14×14×14 k-mesh, 25×25×25 k-mesh for the density of states): 28 s on 16 vCPUs (AMD EPYC)."]}}